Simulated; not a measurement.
{"formula": "SrMgAu2Zn", "space_group": "I-4m2", "property": "relaxed structure and formation energy", "method": {"name": "r²SCAN", "program": "our DFT code", "known_error": "On alloys and other crystals with few anions or none in our tests, it missed measured formation enthalpies by 0.05 eV per atom and volumes by 1.5% on average. Its competing phases and elements may have used any of our builds. Put on one zero, their energies agreed within 0.13 meV per atom in nine of ten, but about one magnetic run in fifty ended in another state."}, "notes": ["A learned potential took the relaxation's first steps, and DFT finished it. No distortion of lower symmetry was looked for, except any that an order of spins or orbitals brings, so the crystal may be unstable against one.", "The values with spin–orbit coupling rest on a further run, with no atom moved. All the others leave it out. In our tests on six compounds, our DFT code and VASP differed by 0.01 eV per atom on average in the coupling's effect on the formation energy.", "The hull is built from a list of measured and predicted phases of these elements, in the same method. Most of those were relaxed by a learned potential and then loosely by DFT, which in a few left the potential's cell as it was.", "In our tests the cohesive energies of 22 transition metals missed by 0.4 eV per atom on average, and a compound carries its elements' errors in proportion.", "The states at the Fermi level are averaged over about 0.1 eV.", "The formation energy is relative to fcc Sr (ferromagnetic in r²SCAN, unlike the real metal; the moments lower that metal by about 8 meV per Sr atom), hcp Mg, fcc Au and hcp Zn.", "Our list of phases has no other structure of this formula, so none was compared."], "structure": {"cell": {"a": 4.258, "c": 12.293}, "sites": [["Sr", "2a", 0, 0, 0], ["Mg", "2c", 0, 0.5, 0.25], ["Au", "4e", 0, 0, 0.3843], ["Zn", "2d", 0, 0.5, 0.75]], "relaxed_in": "r²SCAN", "before_relaxation": {"source": "a calculated one from the Open Quantum Materials Database", "space_group": "I-4m2", "cell": {"a": 4.283, "c": 12.482}, "sites": [["Sr", "2a", 0, 0, 0], ["Mg", "2c", 0, 0.5, 0.25], ["Au", "4e", 0, 0, 0.3853], ["Zn", "2d", 0, 0.5, 0.75]]}}, "values": {"formation_energy_eV_per_atom": -0.619, "energy_above_hull_meV_per_atom": 8, "cohesive_energy_eV_per_atom": 2.98, "band_gap_eV": 0.0, "states_at_fermi_level_per_eV_per_atom": 0.45, "unenhanced_sommerfeld_coefficient_mJ_per_K2_per_mol_of_atoms": 1.06, "density_g_per_cm3": 8.51, "volume_Å3_per_atom": 22.29, "magnetic_order": "none", "formation_energy_with_spin_orbit_eV_per_atom": -0.634, "band_gap_with_spin_orbit_eV": 0.0, "states_at_fermi_level_with_spin_orbit_per_eV_per_atom": 0.43, "dimensions_of_bonding": 3, "is_polar": false, "nearest_neighbours_Å": {"Au–Zn": 2.69, "Mg–Au": 2.69, "Sr–Au": 3.33}, "neighbours": {"Sr": "8 Au at 3.33 Å, 4 Mg at 3.74 Å and 4 Zn at 3.74 Å", "Mg": "4 Au at 2.69 Å, 4 Zn at 3.01 Å and 4 Sr at 3.74 Å", "Au": "2 Mg at 2.69 Å, 2 Zn at 2.69 Å, 1 Au at 2.84 Å and 4 Sr at 3.33 Å", "Zn": "4 Au at 2.69 Å, 4 Mg at 3.01 Å and 4 Sr at 3.74 Å"}, "lowest_mixture_of_other_formulas": [{"formula": "SrMgAu2Zn2", "space_group": "P-3m1", "share_of_atoms": 0.6, "formation_energy_eV_per_atom": -0.562, "structure_is_from": "Alexandria"}, {"formula": "SrMgAu2", "space_group": "Pnma", "share_of_atoms": 0.4, "formation_energy_eV_per_atom": -0.725, "structure_is_by_analogy": true}], "energy_above_that_mixture_meV_per_atom": 8}, "notes_on_the_results": {"notes": ["The relaxed crystal is itself among the listed phases, one from Alexandria.", "No lower state came from starting with parallel spins."]}, "run_times": {"relaxation_and_ground_state": ["The learned potential PET-MAD, first guess at the structure, which DFT may not use (5 atoms): 13 s on 4 vCPUs (Intel Xeon).", "Our DFT code, r²SCAN single point, 5 runs (5 atoms): from 7 s (100 k-points, spin-polarised) to 13 s (800 k-points) on 4 vCPUs (AMD EPYC), summing to 48 s.", "Our DFT code, r²SCAN relaxation (5 atoms, 400 k-points, 5 steps): 15 s on 4 vCPUs (AMD EPYC).", "Our DFT code, r²SCAN single point with band energies (5 atoms, 400 k-points, bands at 184 k-points): 24 s on 4 vCPUs (AMD EPYC).", "Our DFT code, r²SCAN single point with density of states (5 atoms, 147 k-points, 1,176-point k-mesh for the density of states): 11 s on 4 vCPUs (AMD EPYC).", "Our DFT code, r²SCAN+SOC single point with density of states (5 atoms, 147 k-points, 1,176-point k-mesh for the density of states): 15 s on 16 vCPUs (AMD EPYC).", "Together these used 11 vCPU-minutes."]}}